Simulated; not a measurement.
{"step": "HCl* → Cl* + H*", "covered_by": "F*, 21 in the cell, or 13.7 a nm²", "face": "NbSi₂(10-12)", "about": "Part of a network of reactions for the thermal atomic layer deposition of NbSi2 on itself. The slab was cut from the crystal at rev-vdW-DF2's lattice (a = 4.810, c = 6.607 Å), and is 7.6 Å thick, with its lowest 52% of atoms held and Si outermost. In rev-vdW-DF2 it had the lowest surface energy, by only 1 to 3%, of 24 endings of 6 low-index faces that aren't polar, each in its smallest cell, at chemical potentials midway between those of the film's equilibria with its two neighbouring solids. In rev-vdW-DF2's tests of this slab with Cl, CO and an adatom, a finer k-mesh than the energies' moved an energy of adsorption by up to 0.006 eV (0.5%), a wider cell (where the site was the same) by 0.01 eV (1.0%), and more held layers by 0.03 eV (2.5%), where the percentages are of those energies' mean size.", "method": "Plane-wave PAW DFT in our DFT code. rev-vdW-DF2 made the structures and vibrations, from starts that learned potentials proposed, and r²SCAN+rVV10, optB88-vdW and RPBE are single points on those structures. optB88-vdW is close kin to rev-vdW-DF2, so their agreement shows little. RPBE has no dispersion, so it binds large fragments too weakly, to the slab and to each other. A star marks what is adsorbed. Energies are electronic, with no zero-point energy unless they say so. PET-MAD ran with D3 dispersion. The slab is Nb27Si60, with its lowest 45 atoms held, in a cell of 1.53 nm² by 22.5 Å, with a dipole correction. Its k-mesh is 2×2 shifted for structures and 3×3 shifted for energies, which are extrapolated from a Gaussian smearing of 0.2 eV. Each energy had a search for lower electronic states. rev-vdW-DF2's also tested for a magnet, and the other methods have spin only where it found one. In a bond or a structure the slab's atoms are marked (s) and the layer's (l), and z is from the slab's highest atom under the layer alone. Atoms count as bonded within 1.22 times the sum of their covalent radii plus 0.1 Å, and hollows of different stacking aren't told apart. Wavenumbers are with the slab held still, so by the reduced mass the stretch of a bond to one of its atoms is too low, by up to about half where that atom is much the lighter. The layer is held still too, so the stretch of a heavy atom's bond to one of its light atoms can be several times too low. The layer's copies are spectators, and whatever the equation names is added to them. Every structure has that same count, which stay whole on the slab but are arranged anew, and its energy is taken against the layer alone, as its own search arranged it, which needn't be the lowest way. What is added can squeeze the spectators into the rest of a small cell, which can cost more than on a wide face at this coverage. Only a metal atom that is added, bare or in a complex, may bond to spectators, and not if one of its ligands is their like. Any other bond to one counts as another species, and so as another step. Whether such a layer would form, or last at a process's temperature, isn't tested here. Each reactant and product is at its lowest found, in a cell of its own with the whole layer.", "the_layer_alone_in_rev-vdW-DF2": {"copies_by_their_bonds": {"F to 1 Nb and 1 Si": 10, "F to 1 Si": 10, "F to 2 Nb": 1}, "it_rebuilds_the_face": "It moves atoms of the slab by up to about 1.6 Å."}, "search": "The learned potential PET-MAD began 18 scans and 40 guesses with the bonds half made, tried tops in 112 further arrangements of the spectators, and refined the lowest. A further search put DFT's top on the clean face among the spectators. DFT tried only the lowest few paths, and a lower one may exist. Moves between sites, of the spectators too, are taken to be faster than the step.", "known_errors": ["Against 15 barriers of small molecules on Ru, Rh, Ir and NiAl, derived from measurements (three are those of functionals that match molecular beams, one of them RPBE), the mean absolute error was 0.41 eV (46% of the mean size) in rev-vdW-DF2, 0.50 (55%) in r²SCAN+rVV10, 0.35 (39%) in optB88-vdW and 0.16 (18%) in RPBE. On average rev-vdW-DF2 put the 7 from the gas 0.56 eV (77%) too low, the 5 splittings on the surface 0.29 eV (31%) too low and the 3 recombinations 0.28 eV (22%) too high. In rev-vdW-DF2, 29 differences between them of over 0.2 eV (0.87 on average) were 58% off, and 86% had the right sign. So rev-vdW-DF2 missed our pass mark (0.2 eV and 25%, with differences under 50% off and 85% right in sign). RPBE met it. Trends between faces are barely tested. No measured case had a halogen, a precursor or a large ligand, or was on Mo or a silicide.", "That check is of clean faces. Among spectators only two values were checked, water's binding among O on Ru and CO's barrier to burning among O on Rh (with 0.44 of a layer, against the measured 0.5), and the mean absolute error was 0.18 eV (20% of the mean size) in rev-vdW-DF2, 0.33 (37%) in r²SCAN+rVV10, 0.18 (21%) in optB88-vdW and 0.27 (30%) in RPBE. These are too few for a pass.", "A lower arrangement may exist. A fragment that is no step's reactant has seldom had such a start.", "Of 161 random states and tops on covered faces, a search twice as long from another seed found one lower by over 0.1 eV for 29 (18%), by 1.12 eV at most, and only a higher one for 25. It found one for 1 of the 2 that had none.", "In 14 random cases with no spin in the narrower cells, VASP's r²SCAN+rVV10 gave the saddles' heights over their two ends within 0.008 eV of this program's on average (1.0% of their mean size), and 0.04 eV at worst."], "outcome": "The top is a saddle that was converged on DFT's forces, with a negative curvature along its mode. DFT relaxations from its two sides gave the structures before and after it. Those could stop at 0.05 eV/Å, so either may be a shelf and no true minimum.", "top_above_the_reactants_eV": {"covered": {"rev-vdW-DF2": 0.4, "r²SCAN+rVV10": 0.37, "optB88-vdW": 0.37, "RPBE": 0.64, "range": "0.27 eV, 61% of their mean size (0.03 eV without RPBE)"}, "clean": {"rev-vdW-DF2": 0.05, "r²SCAN+rVV10": 0.02, "optB88-vdW": 0.08, "RPBE": 0.12}}, "top_above_the_free_molecule_eV": {"covered": {"rev-vdW-DF2": 0.12, "r²SCAN+rVV10": 0.06, "optB88-vdW": 0.03, "RPBE": 0.7, "range": "0.67 eV, 295% of their mean size (0.09 eV without RPBE)", "signs": "too near zero to tell"}, "clean": {"rev-vdW-DF2": -0.18, "r²SCAN+rVV10": -0.21, "optB88-vdW": -0.19, "RPBE": 0.14}}, "top_above_the_products_eV": {"covered": {"rev-vdW-DF2": 1.29, "r²SCAN+rVV10": 1.61, "optB88-vdW": 1.34, "RPBE": 0.96, "range": "0.65 eV, 50% of their mean size (0.32 eV without RPBE)"}, "clean": {"rev-vdW-DF2": 1.72, "r²SCAN+rVV10": 1.88, "optB88-vdW": 1.7, "RPBE": 1.48}}, "reaction_energy_eV": {"covered": {"rev-vdW-DF2": -0.9, "r²SCAN+rVV10": -1.24, "optB88-vdW": -0.98, "RPBE": -0.32, "range": "0.92 eV, 107% of their mean size (0.34 eV without RPBE)", "signs": "agree"}, "clean": {"rev-vdW-DF2": -1.67, "r²SCAN+rVV10": -1.86, "optB88-vdW": -1.62, "RPBE": -1.36}}, "rise_of_the_top_from_the_clean_face_eV": {"rev-vdW-DF2": 0.31, "r²SCAN+rVV10": 0.27, "optB88-vdW": 0.22, "RPBE": 0.56, "range": "0.34 eV, 100% of their mean size (0.09 eV without RPBE)", "signs": "agree"}, "rates": {"about": "By transition-state theory, at kT/h over the highest in free energy of the top and the two sides, with no tunnelling, diffusion or count of equivalent paths. Where two fragments meet, a constant is per site, and is to be multiplied by both coverages. The adsorbate's atoms vibrate harmonically on a rigid slab, with imaginary modes and those under 50 cm⁻¹ raised to that, which understates the entropy of what is loosely bound. They leave out the layer's own vibrations and the entropy of its arrangements.", "°C": [200, 300, 400], "forward": {"rev-vdW-DF2_zero_point_change_to_the_top_eV": -0.05, "rev-vdW-DF2_prefactor_over_the_top_at_300_°C_per_s": "7.9e+10", "log10_rate_constant_per_s": {"rev-vdW-DF2": [7.3, 7.9, 8.3], "r²SCAN+rVV10": [7.6, 8.1, 8.5], "optB88-vdW": [7.6, 8.1, 8.5], "RPBE": [4.6, 5.7, 6.4], "range": [3.0, 2.4, 2.1], "range_without_RPBE": [0.3, 0.2, 0.2]}}, "backward": {"rev-vdW-DF2_zero_point_change_to_the_top_eV": -0.1, "rev-vdW-DF2_prefactor_over_the_top_at_300_°C_per_s": "7.5e+12", "log10_rate_constant_per_s": {"rev-vdW-DF2": [0.1, 2.4, 4.0], "r²SCAN+rVV10": [-3.2, -0.4, 1.7], "optB88-vdW": [-0.4, 2.0, 3.6], "RPBE": [3.6, 5.3, 6.5], "range": [6.8, 5.7, 4.8], "range_without_RPBE": [3.3, 2.8, 2.3]}}, "from_the_gas": {"about": "Of an ideal gas that is trapped at every collision, and then either leaves or takes this step, on 15 sites a nm². It assumes a free way to where the path begins, which may be a ready hole in the layer, so the real chance may be orders of magnitude lower.", "collisions_per_site_and_s_at_10_Pa": [13000.0, 12000.0, 11000.0], "log10_chance_per_collision_if_the_way_in_is_free": {"rev-vdW-DF2": [-4.2, -3.9, -3.7], "r²SCAN+rVV10": [-3.5, -3.3, -3.2], "optB88-vdW": [-3.1, -3.1, -3.0], "RPBE": [-10.3, -8.9, -8.0], "range": [7.2, 5.8, 5.0], "range_without_RPBE": [1.1, 0.8, 0.7]}}}, "in_rev-vdW-DF2": {"apart": {"HCl*": "it lies clear of the slab", "Cl*": "Cl to 1 Si", "H*": "H to 1 Nb and 1 Si"}, "along_the_path": {"before": {"eV_against_the_top_on_the_structures_mesh": -0.26, "parting_Cl1–H2_Å": 1.31, "bonded": "no bond to the slab"}, "top": {"eV_against_the_top_on_the_structures_mesh": 0.0, "parting_Cl1–H2_Å": 1.44, "bonded": "Cl to 1 Si"}, "after": {"eV_against_the_top_on_the_structures_mesh": -0.83, "parting_Cl1–H2_Å": 2.64, "bonded": "Cl to 1 Si; H to 1 Si"}}, "at_the_top": {"bonds_to_the_slab_Å": {"Cl1–Si(s)": [2.41]}, "own_bonds_Å": {"Cl1–H2": 1.44}, "bader_charge_e": -0.13, "bader_charges_e": {"Cl1": -0.35, "H2": 0.22}, "work_function_eV": {"the_layer_alone": 6.45, "with_it": 6.17}, "wavenumbers_cm-1": "107i 131 166 531 691 1075", "to_the_nearest_spectators_Å": ["Cl1–F(l) 2.92", "Cl1–F(l) 2.93", "Cl1–F(l) 3.01"], "structure_Å": "Cl1 0.00 0.00 1.41; H2 0.55 -0.51 0.19; Si(s) -1.86 0.94 0.21; F(l) -2.65 1.21 1.57; F(l) -1.02 2.41 0.11; F(l) 1.66 1.99 -0.13"}}, "notes": ["On the clean face, the saddle's mode hardly changes the reacting Cl–H distance, so it's mainly another motion, such as a turn, a slide or an approach to the slab."], "doubts": ["The barrier to getting through the layer from the gas has no estimate here, and may be what limits this step."], "notes_on_the_results": {"doubts": ["HCl*, with the layer, moves an atom of the slab by about 1.57 Å, so it doesn't simply lie on the face as that was cut.", "Cl*, with the layer, moves an atom of the slab by about 1.55 Å, so it doesn't simply lie on the face as that was cut.", "H*, with the layer, moves an atom of the slab by about 1.63 Å, so it doesn't simply lie on the face as that was cut.", "The top, with the layer, moves an atom of the slab by about 1.57 Å, so it doesn't simply lie on the face as that was cut."]}, "run_times": ["a search for a fragment's layers with the learned potential PET-MAD (123 atoms): 4,929 s on 16 vCPUs (AMD EPYC).", "anneals by molecular dynamics, and relaxations with a learned potential, and not DFT (108 atoms): 101 s on one shared H100.", "relaxations with a learned potential, and not DFT (108 atoms): 3 s on one shared H100.", "rev-vdW-DF2 relaxation of a slab in our DFT code, 5 runs (108 atoms): 98 to 159 s each on 16 vCPUs (AMD EPYC, Intel Xeon).", "rev-vdW-DF2 single point on a slab in our DFT code, with a search for lower electronic states, 3 runs (108 to 110 atoms): 41 to 351 s each on 16 vCPUs (AMD EPYC).", "a search for a fragment's poses with the learned potential PET-MAD (89 atoms): 146 s on 16 vCPUs (AMD EPYC).", "a search for a step's saddles with the learned potential PET-MAD, 3 runs (89 to 110 atoms): 1,091 to 3,237 s each on 16 vCPUs (AMD EPYC, Intel Xeon).", "a search for a fragment's poses among spectators with the learned potential PET-MAD (110 atoms): 1,006 s on 16 vCPUs (AMD EPYC).", "rev-vdW-DF2 search for a saddle and its ends in our DFT code, with the learned potential PET-MAD choosing the steps (110 atoms): 1,173 s on 16 vCPUs (Intel Xeon).", "r²SCAN+rVV10 single point on a slab in our DFT code, with a search for lower electronic states, 2 runs (108 to 110 atoms): 122 to 143 s each on 16 vCPUs (AMD EPYC).", "optB88-vdW single point on a slab in our DFT code, with a search for lower electronic states, 2 runs (108 to 110 atoms): 42 to 57 s each on 16 vCPUs (AMD EPYC).", "RPBE single point on a slab in our DFT code, with a search for lower electronic states, 2 runs (108 to 110 atoms): 35 to 39 s each on 16 vCPUs (AMD EPYC).", "rev-vdW-DF2 force constants of an adsorbate by finite differences in our DFT code (110 atoms): 181 s on 16 vCPUs (AMD EPYC)."]}